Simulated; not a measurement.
{"formula": "Co(PF6)2", "space_group": "P-1", "property": "band gap", "method": {"name": "HSE06, without phonons or spin–orbit coupling", "program": "dft", "known_error": "In our tests on 44 magnetic insulators of 3d metals, HSE06 missed the measured gap, mostly an edge of absorption, by 0.7 eV on average, and was usually too wide."}, "notes": ["Whether the gap is direct is judged in the zone of the magnetic cell, which is twice as large as the crystal's primitive cell and folds its bands.", "Excitations within a partly filled d shell can absorb light far below this gap.", "The remaining notes are on the crystal's structure and ground state.", "r²SCAN+U+rVV10 can choose the wrong magnetic order, or give one to a crystal that really has none."], "caution": "The crystal's structure or ground state is in some doubt; see the notes after the results.", "values": {"band_gap_eV": 5.34, "gap_type": "indirect, but nearly direct", "least_direct_gap_eV": 5.35, "sizes_of_the_largest_moments_within_atomic_spheres_μB": {"Co": 2.68}}, "structure": {"cell": {"a": 4.726, "b": 5.056, "c": 8.152, "alpha": 74.55, "beta": 90.04, "gamma": 62.06}, "sites": [["Co", "1a", 0, 0, 0], ["P", "2i", 0.2572, 0.5054, 0.7397], ["F", "2i", 0.0053, 0.2832, 0.421], ["F", "2i", 0.0101, 0.7138, 0.8609], ["F", "2i", 0.083, 0.2781, 0.7941], ["F", "2i", 0.4234, 0.7155, 0.7155], ["F", "2i", 0.491, 0.7263, 0.0701], ["F", "2i", 0.501, 0.7253, 0.3517]], "relaxed_in": "r²SCAN+U+rVV10 (U = 2.3 eV on Co)", "starting_structure": "a guess, made by putting other elements into a known structure and scaling its cell"}, "ground_state": {"method": "r²SCAN+U+rVV10", "program": "dft", "energy_above_hull_meV_per_atom": 16, "band_gap_eV": 4.14, "magnetic_order": "antiferromagnetic", "kind_of_order_is_decided_in_this_method": false}, "notes_on_the_results": {"notes": ["The remaining notes are on the crystal's structure and ground state.", "The magnetic order is undecided, since the lowest states are too close to rank with confidence."]}, "run_times": {"this_property": ["HSE06 single point with band energies (30 atoms, 16 k-points, bands at 5 k-points, spin-polarised): 65 s on 16 vCPUs (AMD EPYC)."]}}